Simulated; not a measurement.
{"formula": "GaAlVF6", "space_group": "P312", "property": "magnetocrystalline anisotropy and orbital moments", "method": {"name": "r²SCAN with spin–orbit coupling, in the projected form, by second variation", "program": "dft", "known_error": "On insulators with first-row d³ or high-spin d⁵ ions in our tests, it missed the measured anisotropy by up to 0.35 meV per magnetic atom. On eight of those in the DFT code, second variation missed by up to 0.13 meV, which was half of that crystal's measured value, and gave the wrong sign for one with a tiny anisotropy. r²SCAN has no unique form for spins that can tilt. On 60 random magnets with small cells, in the DFT code but with older PAW data and coarser k-meshes, the spin–orbit part in its multicollinear form, which we trust less, differed from the projected form's by a median of 21%, and had the other sign for 6. In the projected form, second variation came within 10% of self-consistent runs for 56 of the 58 of those that had both."}, "notes": ["These values belong to the calculated collinear order, which may well not be the real one, and another order would have others.", "The anisotropy is for 0 K, and includes the dipolar energy. We haven't tested the orbital moments against measurements.", "The remaining notes are on the crystal's structure and ground state.", "In our tests on five chlorides and bromides, the gap in r²SCAN with a U was up to 1.5 eV too narrow. We have tested no fluoride, whose gap may be several eV too narrow.", "r²SCAN+U can choose the wrong magnetic order, or give one to a crystal that really has none."], "caution": "Some of these results are doubtful; see the notes after them.", "values": {"anisotropy_constant_MJ_per_m3": 0.048, "anisotropy_energy_meV_per_magnetic_atom": 0.04, "easy_axis": "c", "direction_is_clear_of_the_known_error": false, "spin_magnetisation_T": 0.26, "orbital_moments_μB": {"spins along c": {"V": -0.028}, "spins along [1 −1 0]": {"V": -0.025}}}, "structure": {"cell": {"a": 5.254, "c": 5.527}, "sites": [["Ga", "1a", 0, 0, 0], ["Al", "1d", "1/3", "2/3", 0.5], ["V", "1f", "2/3", "1/3", 0.5], ["F", "6l", 0.0386, 0.3893, 0.3157]], "relaxed_in": "r²SCAN+U (U = 1 eV on V)", "starting_structure": "a calculated one from the Alexandria database"}, "ground_state": {"method": "r²SCAN+U", "program": "dft", "energy_above_hull_meV_per_atom": 131, "magnetic_order": "ferromagnetic", "kind_of_order_is_decided_in_this_method": false}, "notes_on_the_results": {"notes": ["Spin–orbit coupling is added to the collinear state by second variation. In r²SCAN the spin moments within atomic spheres are V 2.27 μB. This calculation leaves out the U, so its moments and gap differ from the ground state's. Without spin–orbit coupling, and on a rough k-mesh, the gap is about 2.1 eV.", "The easy axis comes out as c. Spins at right angles to it, along [1 −1 0], cost 0.0398 meV per magnetic atom more, so K = 0.048 MJ/m³. K is less than semilocal functionals usually miss by in an insulator, so which direction is easier isn't settled.", "In meV per magnetic atom, the energy along [1 −1 0] less that along c is made of +0.045 from spin–orbit coupling in second variation and −0.005 from the dipolar fields between the atoms (without a sample's shape). Half the change in each element's spin–orbit energy is Ga −0.001, Al +0.000, V +0.044, F +0.001. That splits what two elements cause together equally between them, and would add up to the first part if second order were exact.", "Orbital moments are means over a site's atoms, projected on orthogonalised (Löwdin) atomic orbitals, in second variation, and positive where parallel to the atom's spin.", "The anisotropy field 2|K|/M would be 0.46 T and the hardness 0.93, but no field, magnetic hardness or energy product is given as a value, since K's sign isn't settled.", "The dipolar part is summed over the spin density of the run without spin–orbit coupling. It leaves out each atom's field on itself, taking an atom to be all the points that lie nearest to it. With touching spheres as the atoms, it would be +0.004 meV per magnetic atom, in place of −0.005.", "In its projected form, r²SCAN sees the spin density only along the direction that is being tested, so a tilt of the spins away from that direction has no exchange field.", "The finest k-mesh has 648 points, with a smearing of 0.05 eV. The directions are compared by their free energies at that smearing. The PAW data and the cutoff, of 627 eV, are the defaults of the DFT code.", "The remaining notes are on the crystal's structure and ground state.", "The magnetic order is undecided, since the lowest states are too close to rank with confidence.", "The gap depends on the order: in r²SCAN+U and on the same k-points, another state, with opposed spins and no net moment, has a gap that is 0.08 eV wider."]}, "run_times": {"this_property": ["r²SCAN single point (9 atoms, 81 k-points, spin-polarised): 12 s on 4 vCPUs (Intel Xeon).", "NumPy and SciPy, dipolar sum over the spin density: 7 s on 4 vCPUs (Intel Xeon).", "r²SCAN single point with force-theorem magnetic anisotropy, continued from the converged state (9 atoms, 81 k-points, 648-point k-mesh for the non-self-consistent bands, spin-polarised): 89 s on 4 vCPUs (Intel Xeon).", "Together these used 7.2 vCPU-minutes."]}}